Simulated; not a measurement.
{"step": "Ta(CH3)3Cl2* → Ta(CH2)(CH3)2Cl2* + H*", "covered_by": "H*, 21 in the cell, or 13.8 a nm²", "face": "TaSi₂(10-12)", "about": "Part of a network of reactions for the thermal atomic layer deposition of TaSi2 on itself. The slab was cut from the crystal at rev-vdW-DF2's lattice (a = 4.800, c = 6.586 Å), and is 7.6 Å thick, with its lowest 52% of atoms held and Si outermost. In rev-vdW-DF2 it had the lowest surface energy of 24 endings of 6 low-index faces that aren't polar, each in its smallest cell, at chemical potentials midway between those of the film's equilibria with its two neighbouring solids. In rev-vdW-DF2's tests of this slab with Cl, CO and an adatom, a finer k-mesh than the energies' moved an energy of adsorption by up to 0.009 eV (0.6%), a wider cell (where the site was the same) by 0.01 eV (0.7%), and more held layers by 0.06 eV (3.8%), where the percentages are of those energies' mean size.", "method": "Plane-wave PAW DFT in our DFT code. rev-vdW-DF2 made the structures and vibrations, from starts that learned potentials proposed, and r²SCAN+rVV10, optB88-vdW and RPBE are single points on those structures. optB88-vdW is close kin to rev-vdW-DF2, so their agreement shows little. RPBE has no dispersion, so it binds large fragments too weakly, to the slab and to each other. A star marks what is adsorbed. Energies are electronic, with no zero-point energy unless they say so. PET-MAD ran with D3 dispersion. The slab is Ta27Si60, with its lowest 45 atoms held, in a cell of 1.53 nm² by 27.5 Å, with a dipole correction. Its k-mesh is 2×2 shifted for structures and 3×3 shifted for energies, which are extrapolated from a Gaussian smearing of 0.2 eV. Each energy had a search for lower electronic states. rev-vdW-DF2's also tested for a magnet, and the other methods have spin only where it found one. In a bond or a structure the slab's atoms are marked (s) and the layer's (l), and z is from the slab's highest atom under the layer alone. Atoms count as bonded within 1.22 times the sum of their covalent radii plus 0.1 Å, and hollows of different stacking aren't told apart. Wavenumbers are with the slab held still, so by the reduced mass the stretch of a bond to one of its atoms is too low, by up to about half where that atom is much the lighter. The layer is held still too, so the stretch of a heavy atom's bond to one of its light atoms can be several times too low. The layer's copies are spectators, and whatever the equation names is added to them. Every structure has that same count, which stay whole on the slab but are arranged anew, and its energy is taken against the layer alone, as its own search arranged it, which needn't be the lowest way. What is added can squeeze the spectators into the rest of a small cell, which can cost more than on a wide face at this coverage. Only a metal atom that is added, bare or in a complex, may bond to spectators, and not if one of its ligands is their like. Any other bond to one counts as another species, and so as another step. Whether such a layer would form, or last at a process's temperature, isn't tested here. Each reactant and product is at its lowest found, in a cell of its own with the whole layer. But Ta(CH3)3Cl2* was sought by landing the free molecule, so a lower form may lie behind a barrier. A path may pass through such a form, and the values still count from the given one.", "the_layer_alone_in_rev-vdW-DF2": {"copies_by_their_bonds": {"H to 1 Si and 1 Ta": 13, "H to 1 Si": 7, "H to 2 Ta": 1}}, "search": "The learned potential PET-MAD began 18 scans and 40 guesses with the bonds half made, tried tops in 112 further arrangements of the spectators, and refined the lowest. DFT tried 2 of its lowest paths, and a lower one may exist. Moves between sites, of the spectators too, are taken to be faster than the step.", "known_errors": ["Against 15 barriers of small molecules on Ru, Rh, Ir and NiAl, derived from measurements (three are those of functionals that match molecular beams, one of them RPBE), the mean absolute error was 0.41 eV (46% of the mean size) in rev-vdW-DF2, 0.50 (55%) in r²SCAN+rVV10, 0.35 (39%) in optB88-vdW and 0.16 (18%) in RPBE. On average rev-vdW-DF2 put the 7 from the gas 0.56 eV (77%) too low, the 5 splittings on the surface 0.29 eV (31%) too low and the 3 recombinations 0.28 eV (22%) too high. In rev-vdW-DF2, 29 differences between them of over 0.2 eV (0.87 on average) were 58% off, and 86% had the right sign. So rev-vdW-DF2 missed our pass mark (0.2 eV and 25%, with differences under 50% off and 85% right in sign). RPBE met it. Trends between faces are barely tested. No measured case had a halogen, a precursor or a large ligand, or was on Mo or a silicide.", "In all 26 whole reactions that were checked against tabulated enthalpies (of metal halides, carbonyls and RuO₄), all four methods put the way from the gaseous precursor to the film too far uphill, by a mean 1.6 to 1.9 eV a molecule (47% to 57% of the mean size). Their spread doesn't show this error, and how it's shared among the steps is unknown.", "That check is of clean faces. Among spectators only two values were checked, water's binding among O on Ru and CO's barrier to burning among O on Rh (with 0.44 of a layer, against the measured 0.5), and the mean absolute error was 0.18 eV (20% of the mean size) in rev-vdW-DF2, 0.33 (37%) in r²SCAN+rVV10, 0.18 (21%) in optB88-vdW and 0.27 (30%) in RPBE. These are too few for a pass.", "A lower arrangement may exist. A fragment that is no step's reactant has seldom had such a start.", "Of 161 random states and tops on covered faces, a search twice as long from another seed found one lower by over 0.1 eV for 29 (18%), by 1.12 eV at most, and only a higher one for 25. It found one for 1 of the 2 that had none.", "In 14 random cases with no spin in the narrower cells, VASP's r²SCAN+rVV10 gave the saddles' heights over their two ends within 0.008 eV of this program's on average (1.0% of their mean size), and 0.04 eV at worst."], "outcome": "The top is a saddle that was converged on DFT's forces, with a negative curvature along its mode. DFT relaxations from its two sides gave the structures before and after it. Those could stop at 0.05 eV/Å, so either may be a shelf and no true minimum.", "top_above_the_reactants_eV": {"covered": {"rev-vdW-DF2": 1.86, "r²SCAN+rVV10": 1.89, "optB88-vdW": 1.94, "RPBE": 2.28, "range": "0.42 eV, 21% of their mean size (0.08 eV without RPBE)"}, "clean": {"rev-vdW-DF2": 0.52, "r²SCAN+rVV10": 0.57, "optB88-vdW": 0.53, "RPBE": 0.55}}, "top_above_the_free_molecule_eV": {"covered": {"rev-vdW-DF2": 1.28, "r²SCAN+rVV10": 1.27, "optB88-vdW": 1.19, "RPBE": 2.65, "range": "1.46 eV, 91% of their mean size (0.09 eV without RPBE)", "signs": "agree"}, "clean": {"rev-vdW-DF2": -0.72, "r²SCAN+rVV10": -0.69, "optB88-vdW": -0.55, "RPBE": 1.43}}, "rise_of_the_top_from_the_clean_face_eV": {"rev-vdW-DF2": 2.0, "r²SCAN+rVV10": 1.96, "optB88-vdW": 1.75, "RPBE": 1.22, "range": "0.78 eV, 45% of their mean size (0.25 eV without RPBE)", "signs": "agree"}, "rates": {"about": "By transition-state theory, at kT/h over the highest in free energy of the top and the two sides, with no tunnelling, diffusion or count of equivalent paths. Where two fragments meet, a constant is per site, and is to be multiplied by both coverages. The adsorbate's atoms vibrate harmonically on a rigid slab, with imaginary modes and those under 50 cm⁻¹ raised to that, which understates the entropy of what is loosely bound. They leave out the layer's own vibrations and the entropy of its arrangements. The products apart have no energy here, so no rise to them is counted.", "°C": [200, 300, 400], "forward": {"rev-vdW-DF2_zero_point_change_to_the_top_eV": -0.14, "rev-vdW-DF2_prefactor_over_the_top_at_300_°C_per_s": "3.3e+11", "log10_rate_constant_per_s": {"rev-vdW-DF2": [-6.8, -3.6, -1.3], "r²SCAN+rVV10": [-7.1, -3.8, -1.5], "optB88-vdW": [-7.6, -4.3, -1.9], "RPBE": [-11.2, -7.2, -4.4], "range": [4.4, 3.6, 3.1], "range_without_RPBE": [0.8, 0.7, 0.6]}}, "from_the_gas": {"about": "Of an ideal gas that is trapped at every collision, and then either leaves or takes this step, on 15 sites a nm². It assumes a free way to where the path begins, which may be a ready hole in the layer, so the real chance may be orders of magnitude lower.", "collisions_per_site_and_s_at_10_Pa": [4700.0, 4300.0, 3900.0], "log10_chance_per_collision_if_the_way_in_is_free": {"rev-vdW-DF2": [-18.7, -16.4, -14.8], "r²SCAN+rVV10": [-18.7, -16.4, -14.7], "optB88-vdW": [-17.9, -15.7, -14.2], "RPBE": [-33.3, -28.5, -25.0], "range": [15.4, 12.8, 10.8], "range_without_RPBE": [0.8, 0.7, 0.6]}}}, "in_rev-vdW-DF2": {"apart": {"Ta(CH3)3Cl2*": "it lies clear of the slab", "H*": "H to 1 Si and 1 Ta"}, "along_the_path": {"before": {"eV_against_the_top_on_the_structures_mesh": -1.43, "parting_C10–H12_Å": 1.1, "bonded": "no bond to the slab; Ta to a spectator's H"}, "top": {"eV_against_the_top_on_the_structures_mesh": 0.0, "parting_C10–H12_Å": 1.46, "bonded": "Ta to 1 Si; C to 1 Si; H to 1 Si; Ta to a spectator's H"}, "after": {"eV_against_the_top_on_the_structures_mesh": -0.5, "parting_C10–H12_Å": 2.57, "bonded": "Ta to 1 Si; C to 1 Si; H to 1 Si; Ta to a spectator's H"}}, "at_the_top": {"bonds_to_the_slab_Å": {"Ta1–Si(s)": [2.95], "C10–Si(s)": [1.94], "H12–Si(s)": [1.72]}, "own_bonds_Å": {"Ta1–C2": 2.17, "Ta1–C6": 2.15, "Ta1–C10": 2.32, "Ta1–Cl14": 2.29, "Ta1–Cl15": 2.36}, "bader_charge_e": -0.61, "bader_charges_e": {"Ta1": 2.24, "C2": -0.45, "C6": -0.42, "C10": -0.97, "Cl14": -0.54, "Cl15": -0.57}, "work_function_eV": {"the_layer_alone": 4.7, "with_it": 4.58}, "wavenumbers_cm-1": "981i 30 38 56 66 80 92 110 120 139 170 189 191 217 294 321 370 418 461 503 524 553 561 583 601 653 685 767 1061 1153 1161 1191 1307 1360 1363 1373 1378 2895 2899 2955 2963 2992 3022 3029 3051", "to_the_nearest_spectators_Å": ["Ta1–H(l) 2.03", "H3–H(l) 2.25", "H9–H(l) 2.33"], "structure_Å": "Ta1 0.00 0.00 3.08; C2 -1.83 1.16 3.08; H3 -2.13 1.66 2.15; H4 -2.67 0.54 3.42; H5 -1.67 1.95 3.84; C6 1.04 1.88 3.16; H7 1.05 2.12 4.24; H8 0.58 2.72 2.62; H9 2.08 1.78 2.81; C10 -1.24 -1.27 1.60; H11 -0.85 -2.26 1.89; H12 -1.79 -1.90 0.40; H13 -2.26 -1.10 1.98; Cl14 -0.22 -0.77 5.23; Cl15 1.83 -1.24 2.25; Si(s) -0.44 -0.23 0.18; Si(s) -1.75 -2.47 -1.23; H(l) 0.22 0.78 1.22; H(l) -1.97 3.75 1.32; H(l) 2.65 3.26 1.12"}}, "notes": ["Ta(CH3)3Cl2* is bound differently on the clean face (Ta to 3 Si and 3 Ta; C to 1 Si; C to 1 Ta; H to 1 Ta; Cl to 1 Ta (×2)), so the two faces' values are of unlike states.", "In RPBE the reactant lies above the free molecule at this structure, so barriers and rates from that state mean little there."], "notes_on_the_results": {"doubts": ["H*, with the layer, moves an atom of the slab by about 0.98 Å, so it doesn't simply lie on the face as that was cut.", "The top, with the layer, moves an atom of the slab by about 1.12 Å, so it doesn't simply lie on the face as that was cut."]}, "run_times": ["a search for a fragment's layers with the learned potential PET-MAD (123 atoms): 3,215 s on 16 vCPUs (AMD EPYC).", "anneals by molecular dynamics, and relaxations with a learned potential, and not DFT (108 atoms): 115 s on one shared H100.", "relaxations with a learned potential, and not DFT (108 atoms): 1 s on one shared H100.", "rev-vdW-DF2 relaxation of a slab in our DFT code, 5 runs (108 atoms): 78 to 186 s each on 16 vCPUs (AMD EPYC).", "rev-vdW-DF2 single point on a slab in our DFT code, with a search for lower electronic states, 4 runs (108 to 123 atoms): 32 to 600 s each on 16 vCPUs (AMD EPYC, Intel Xeon).", "a search for a fragment's poses with the learned potential PET-MAD (102 atoms): 1,146 s on 16 vCPUs (AMD EPYC).", "a search for a step's saddles with the learned potential PET-MAD, 2 runs (102 to 123 atoms): 1,186 to 2,862 s each on 16 vCPUs (AMD EPYC, Intel Xeon).", "a search for a fragment's poses among spectators with the learned potential PET-MAD (123 atoms): 1,249 s on 16 vCPUs (Intel Xeon).", "rev-vdW-DF2 search for a saddle and its ends in our DFT code, with the learned potential PET-MAD choosing the steps (123 atoms): 2,794 s on 16 vCPUs (Intel Xeon).", "r²SCAN+rVV10 single point on a slab in our DFT code, with a search for lower electronic states, 2 runs (108 to 123 atoms): 228 to 304 s each on 16 vCPUs (AMD EPYC, Intel Xeon).", "optB88-vdW single point on a slab in our DFT code, with a search for lower electronic states, 2 runs (108 to 123 atoms): 122 to 166 s each on 16 vCPUs (Intel Xeon).", "RPBE single point on a slab in our DFT code, with a search for lower electronic states, 2 runs (108 to 123 atoms): 64 to 106 s each on 16 vCPUs (AMD EPYC, Intel Xeon).", "rev-vdW-DF2 force constants of an adsorbate by finite differences in our DFT code, 3 runs (123 atoms): 730 to 975 s each on 16 vCPUs (AMD EPYC)."]}